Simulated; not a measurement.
{"formula": "Y3Al5O12", "space_group": "Ia-3d", "property": "a dopant's or impurity's charge states, levels and formation energy", "of": {"defect": "Hf on Al's site", "site": ["Al", "16a", 0, 0, 0]}, "series": ["Guests on Al's site in Y3Al5O12 (Ia-3d)", "Hf on Al's site in different crystals"], "results": {"r²SCAN": {"method": {"name": "r²SCAN supercell at one k-point, searched from several starting structures in PBEsol, corrected for its size, and set against HSE06's band edges, with the energies of the states that are stable or nearly so from a larger supercell of 160 atoms", "program": "VASP 6.6.1 for the supercells and the alignment of the band edges, and our DFT code for the host's permittivities, gap in HSE06 and competing phases, with our own scripts for the search, the relaxations and the size correction", "known_error": "As it's run here, against 33 measured levels of 4d and 5d metals on a site (21 in Si or Ge), this method was 0.18 eV off on average, or 14% of the gap (35% at worst), and mostly too high, where guessing mid-gap is 26% off. Any that it didn't find in the gap (5) count as at its edge. That passed our mark. As it's run here, 16 levels of single donors were 0.12 eV from measured ones on average, or 39% of their mean depth. It gave no value for 4 more, which may be the harder ones. The tests of the method as it's run here weren't blind: the calculation, and our rules for which values count, were refined after results on those cases had been seen, though nothing was fitted to them. With earlier builds and no larger supercell, a blind test missed our pass mark on 20 donors, whose depths were 0.15 eV from measured ones on average (75% of the mean depth). Formation energies were checked only for 8 interstitial 3d metals in Si, and were 0.43 eV (16%) from measured ones on average, and mostly too low.", "formation_energies": "They are VASP's, all raised by 0.23 eV, which is our DFT code's difference from it on single points at a charge of +1, each with its own elements. That is because VASP's PAW files here are lighter."}, "values": {"host_band_gap_in_HSE06_eV": 6.25, "stable_charges": null, "transition_levels": [{"charges": "+1/0", "above_valence_band_eV": null, "below_conduction_band_eV": null}], "formation_energy_with_fermi_level_at_valence_band_top_eV": {"+1": -4.22, "0": null}, "formation_energy_with_fermi_level_in_mid_gap_eV": -1.09, "growth_for_these_energies": {"favours_the_defect": "most", "chemical_potentials_from_elements_at_0_K_eV": {"Hf": -0.76, "Al": -0.39}, "in_equilibrium_with": ["solid HfAl₂ from the Materials Project", "solid Y₂Hf₄O₁₁ from our own calculations", "solid Y₄Hf₃O₁₂ from our own calculations"]}}, "bader_charges": {"method": "Bader's partition of r²SCAN's density in our DFT code, on VASP's structures and spins, in units of e. They are usually much smaller than formal charges.", "by_the_cell's_charge": {"+1": {"guest": 2.71, "atom_that_it_replaces": 2.61, "nearest_neighbours": [{"element": "O", "count": 6, "mean_charge": -1.54, "in_the_perfect_crystal": -1.64}]}, "−1": {"guest": 2.33, "atom_that_it_replaces": 2.61, "nearest_neighbours": [{"element": "O", "count": 6, "mean_charge": -1.56, "in_the_perfect_crystal": -1.64}]}}}, "second_code": {"method": "Our DFT code repeated the stable states in r²SCAN as single points on VASP's structures and spins, with its own PAW files and its own energies of the elements. It then searched each for a lower electronic state, with the spin free and the atoms held. The structures, the band edges, any change in a larger supercell and any hydrogen-like estimate are taken from the first calculation, so those aren't checked.", "formation_energy_from_the_elements_in_mid_gap": {"dft_eV": -1.46, "difference_as_percent": 13.8}, "search_by_charge": {"+1": "It found no state more than 0.05 eV lower.", "−1": "It found no state more than 0.05 eV lower."}}}, "HSE06": {"method": {"name": "HSE06 supercell at one k-point, with the atoms relaxed from where r²SCAN left them after a search in PBEsol, and corrected for its size, with r²SCAN's changes of energy in a larger supercell of 160 atoms", "program": "Our DFT code, after the semilocal runs in VASP 6.6.1, with our own scripts for the search, the relaxations and the size correction", "known_error": "As it's run here, against 33 measured levels of 4d and 5d metals on a site (21 in Si or Ge), this method was 0.12 eV off on average, or 10% of the gap (32% at worst), and mostly too high, where guessing mid-gap is 26% off. Any that it didn't find in the gap (6) count as at its edge. That passed our mark. As it's run here, 19 levels of single donors were 0.10 eV from measured ones on average, or 32% of their mean depth. It gave no value for 1 more, which may be the harder ones. The tests of the method as it's run here weren't blind: the calculation, and our rules for which values count, were refined after results on those cases had been seen, though nothing was fitted to them. With an earlier build of VASP, no larger supercell and the atoms held, a blind test missed our pass mark on 20 donors, whose depths were 0.13 eV from measured ones on average (59% of the mean depth)."}, "values": {"host_band_gap_eV": 6.28, "stable_charges": null, "transition_levels": [{"charges": "+1/-1", "above_valence_band_eV": null, "below_conduction_band_eV": null}]}}, "DD-RSH-CAM": {"method": {"name": "DD-RSH-CAM supercell at one k-point, with the atoms relaxed from where r²SCAN left them after a search in PBEsol, and corrected for its size, with r²SCAN's changes of energy in a larger supercell of 160 atoms", "program": "Our DFT code, after the semilocal runs in VASP 6.6.1, with our own scripts for the search, the relaxations and the size correction", "known_error": "As it's run here, against 31 measured levels of 4d and 5d metals on a site (21 in Si or Ge), this method was 0.17 eV off on average, or 13% of the gap (32% at worst), and mostly too high, where guessing mid-gap is 25% off. Any that it didn't find in the gap (6) count as at its edge. That passed our mark. It gave no value for 2 more. As it's run here, 20 levels of single donors were 0.15 eV from measured ones on average, or 50% of their mean depth, and mostly too deep. The tests of the method as it's run here weren't blind: the calculation, and our rules for which values count, were refined after results on those cases had been seen, though nothing was fitted to them. With an earlier build of VASP, no larger supercell and the atoms held, a blind test missed our pass mark on 17 donors, whose depths were 0.19 eV from measured ones on average (79% of the mean depth)."}, "values": {"host_band_gap_eV": 8.08, "stable_charges": null, "transition_levels": [{"charges": "+1/-1", "above_valence_band_eV": null, "below_conduction_band_eV": null}]}}}, "formation_energy_from_the_elements_in_mid_gap": {"about": "The guest comes from its element at 0 K, and any atom that it replaces returns to its own, so no compound limits their chemical potentials. The Fermi level is in the middle of HSE06's gap, and each method has its own lowest charge there. The elements have r²SCAN's structures and magnetic orders in each method, but for weak moments and moves worth under 0.05 eV, and any change that r²SCAN found in a larger supercell is added in each. Unless it's noted otherwise, the r²SCAN and rev-vdW-DF2 values are VASP's, shifted by our DFT code's difference from it on single points in r²SCAN. The HSE06 value comes from the same code and supercells as its levels, with no dispersion forces. The rev-vdW-DF2 value comes from single points in VASP on r²SCAN's structures and spins, at each charge within 0.5 eV of the lowest in r²SCAN. HSE06's and rev-vdW-DF2's formation energies haven't been checked against measurements. HSE06's value rests on elemental Hf, and a hybrid is poorly suited to a metal with partly filled d bands. The shift of VASP's values is 0.23 eV upwards.", "r²SCAN": {"program": "VASP, shifted towards our DFT code", "charge": 1, "energy_eV": -1.46}, "HSE06": {"program": "our DFT code", "charge": 1, "energy_eV": -1.46, "by_charge_with_fermi_level_at_valence_band_top_eV": {"+1": -4.6}}, "rev-vdW-DF2": {"program": "VASP, shifted towards our DFT code", "charge": 1, "energy_eV": -1.12}, "agreement": {"on_the_sign": "they agree", "spread_eV": 0.34, "spread_as_percent_of_the_mean_size": 25}}, "explaining_quantities": {"about": "These are for the first supercell, and the charges that came out stable, except those whose energy is only an estimate. Each functional relaxes from the last one's structure, and stops once it's predicted to gain under 8 meV more (16 in r²SCAN, after its first step), so distances may be a few hundredths of an Å off its own minimum, or still the last one's. One k-point can split bonds that should be equal, by as much as 6% for a soft centre in a narrow gap, and so a splitting of that size doesn't show a real distortion. A guest's move off its site may be false too. Orbitals are Kohn–Sham ones at the supercell's one k-point, which misses the band edges, and count from that functional's own valence-band top with no correction for the cell's charge, so they aren't transition levels. The nearest atoms needn't all be bonded.", "host_band_edges_on_r²SCAN's_structure_with_the_mean_potentials_aligned": {"r²SCAN": {"valence_band_top_eV": 0.0, "conduction_band_bottom_eV": 5.12}, "HSE06": {"valence_band_top_eV": -0.83, "conduction_band_bottom_eV": 5.42}}, "host_static_permittivity_in_r²SCAN_principal_values": [11.2, 11.2, 11.2], "r²SCAN": {"moments_and_shares": "within VASP's atomic spheres", "nearest_atoms_of_the_replaced_atom_Å": {"O": [1.92, 1.92, 1.92, 1.92, 1.92, 1.92]}, "by_charge": {"+1": {"is_settled": false, "no_atom_moved_in_this_functional": true, "nearest_atoms_Å": {"O": [2.04, 2.04, 2.04, 2.04, 2.04, 2.04]}, "guest_off_its_site_Å": 0.0, "largest_move_of_a_host_atom_Å": 0.12, "the_cell's_moment_μB": 0, "highest_filled_orbital": {"eV": -0.16, "percent_on_the_guest": 0}, "lowest_empty_orbital": {"eV": 5.29, "percent_on_the_guest": 0}}, "-1": {"is_settled": false, "nearest_atoms_Å": {"O": [2.02, 2.02, 2.02, 2.13, 2.13, 2.13]}, "guest_off_its_site_Å": 0.17, "largest_move_of_a_host_atom_Å": 0.24, "the_cell's_moment_μB": 0, "highest_filled_orbital": {"eV": 4.8, "percent_on_the_guest": 16}, "lowest_empty_orbital": {"eV": 5.39, "percent_on_the_guest": 1}}}}, "HSE06": {"moments_and_shares": "Hirshfeld's and Voronoi's, in our DFT code", "nearest_atoms_of_the_replaced_atom_Å": {"O": [1.93, 1.93, 1.92, 1.93, 1.93, 1.93]}, "by_charge": {"+1": {"is_settled": false, "nearest_atoms_Å": {"O": [2.05, 2.05, 2.05, 2.05, 2.05, 2.05]}, "guest_off_its_site_Å": 0.0, "largest_move_of_a_host_atom_Å": 0.13, "the_cell's_moment_μB": 0, "highest_filled_orbital": {"eV": -0.17, "percent_on_the_guest": 0}, "lowest_empty_orbital": {"eV": 6.48, "percent_on_the_guest": 0}}, "-1": {"is_settled": false, "nearest_atoms_Å": {"O": [2.03, 2.03, 2.03, 2.15, 2.15, 2.15]}, "guest_off_its_site_Å": 0.18, "largest_move_of_a_host_atom_Å": 0.26, "the_cell's_moment_μB": 0, "highest_filled_orbital": {"eV": 5.31, "percent_on_the_guest": 13}, "lowest_empty_orbital": {"eV": 6.57, "percent_on_the_guest": 0}}}}, "DD-RSH-CAM": {"moments_and_shares": "Hirshfeld's and Voronoi's, in our DFT code", "nearest_atoms_of_the_replaced_atom_Å": {"O": [1.92, 1.92, 1.92, 1.92, 1.92, 1.92]}, "by_charge": {"+1": {"is_settled": false, "nearest_atoms_Å": {"O": [2.05, 2.05, 2.05, 2.05, 2.05, 2.05]}, "guest_off_its_site_Å": 0.0, "largest_move_of_a_host_atom_Å": 0.14, "the_cell's_moment_μB": 0, "highest_filled_orbital": {"eV": -0.18, "percent_on_the_guest": 0}, "lowest_empty_orbital": {"eV": 8.29, "percent_on_the_guest": 0}}, "-1": {"is_settled": false, "nearest_atoms_Å": {"O": [2.02, 2.02, 2.02, 2.15, 2.15, 2.15]}, "guest_off_its_site_Å": 0.19, "largest_move_of_a_host_atom_Å": 0.26, "the_cell's_moment_μB": 0, "highest_filled_orbital": {"eV": 5.95, "percent_on_the_guest": 13}, "lowest_empty_orbital": {"eV": 8.39, "percent_on_the_guest": 0}}}}}, "structure": {"host": {"relaxed_in": "r²SCAN", "relaxed_by": "our DFT code", "cell": {"a": 12.01}, "sites": [["Y", "24c", 0.125, 0, 0.25], ["Al", "16a", 0, 0, 0], ["Al", "24d", 0.375, 0, 0.25], ["O", "96h", 0.0307, 0.0504, 0.649]], "starting_structure": "a measured one from the Crystallography Open Database"}, "defect_in_r²SCAN": {"supercell_vectors_Å": [[6.005, 6.005, -6.005], [6.005, 6.005, 6.005], [6.005, -6.005, -6.005]], "the_16_nearest_atoms_from_the_guest_by_charge_Å": {"+1, not settled": [["O", 0.38, -0.66, -1.89], ["O", -0.38, 0.66, 1.89], ["O", -1.89, 0.38, -0.66], ["O", 1.89, -0.38, 0.66], ["O", -0.66, -1.89, 0.38], ["O", 0.66, 1.89, -0.38], ["Al", 0.0, -3.08, 1.52], ["Al", -1.52, 0.0, 3.08], ["Al", -3.08, 1.52, 0.0], ["Al", 0.0, 3.08, -1.52], ["Al", 1.52, 0.0, -3.08], ["Al", 3.08, -1.52, 0.0], ["Y", 1.53, 0.02, 3.09], ["Y", 0.02, 3.08, 1.53], ["Y", -0.02, -3.09, -1.53], ["Y", 3.09, 1.53, 0.02]], "-1, not settled": [["O", 0.66, -0.55, -1.82], ["O", -1.82, 0.67, -0.55], ["O", -0.55, -1.82, 0.67], ["O", 1.97, -0.29, 0.76], ["O", -0.3, 0.76, 1.97], ["O", 0.76, 1.97, -0.29], ["Y", -2.86, -1.4, -0.02], ["Y", -0.02, -2.86, -1.4], ["Y", -1.41, -0.01, -2.86], ["Al", 3.16, -1.42, 0.1], ["Al", -1.42, 0.1, 3.16], ["Al", 0.1, 3.16, -1.42], ["Al", 1.67, 0.15, -3.04], ["Al", 0.14, -3.04, 1.67], ["Al", -3.04, 1.67, 0.15], ["Y", 1.6, 0.1, 3.13]]}}}, "notes": {"on all the methods": ["Charges from +1 to −1 were calculated, in a supercell of 80 atoms whose images lie 10.4 Å apart. There, at one mean-value k-point, away from Γ, VASP relaxed 37 defect structures with PBEsol, and then, with r²SCAN, the best at each charge that the defect held. A relaxation stops, often at its first step in the second functional, once it is predicted to gain under 4 meV more in the first or 8 meV in the second (16 after its first step), and that gain is counted. One that runs out of steps may have up to 50 meV left. The size correction (after Kumagai and Oba) uses a static permittivity of 11.2. Of the structures in PBEsol, 16 began from random distortions on the reported site, at charges of +1 and −1, and five of these came to no usable end. Where PBEsol left other forms near the best there, the lowest few were relaxed in r²SCAN too. That stage found no clearly lower state that is counted. Each of two sites of Al had its own search through the charges. The numbers here are for the site Al1, on which the defect costs least in PBEsol at a charge of +1.", "The levels on the other site are only for information, and are from r²SCAN's energies in the first supercell, counted from HSE06's valence-band top. On Al2 it costs 1.54 eV more in mid-gap, and has (+1/0) at 5.50 eV.", "Only the nearest neighbours are listed, so longer bonds may be left out.", "An element's sites are numbered in the order in which the structure lists them.", "Every value leaves out spin–orbit coupling, which in r²SCAN hardly changes the host's gap. It is strong in the 5d shell of Hf, so any level or spin that involves that shell is less sure.", "The host was relaxed with its symmetry kept. On a coarser k-mesh that both codes took, VASP's gap with the supercell's PAW files differs from our DFT code's in HSE06 by +0.012 eV (+0.2%).", "DD-RSH-CAM's share of exact exchange comes from the electronic permittivity in r²SCAN, and wasn't made self-consistent. Fitted to the screening in the random-phase approximation on r²SCAN's bands, its inverse range is 1.45 Å⁻¹.", "The search can still miss a lower structure. In 91 settled defects of a random sample, twelve further random starting structures at each charge that they held lowered the least energy at some Fermi level by over 0.1 eV in 11, in r²SCAN's first supercell. The median of those falls was 0.4 eV (17% of the gap), and the largest 1.9 eV. Counting unstable charges too, 27 of 424 states fell by over 0.1 eV. This record's values include no such further random structures.", "To scale any error here, 0.1 eV is 1.6% of this crystal's gap in HSE06. The tests and other runs of ours that the methods' notes cite mostly used earlier builds of the programs."], "on r²SCAN": ["Aligned by the mean electrostatic potential, HSE06's valence-band top lies 0.83 eV below r²SCAN's, and its conduction-band bottom 0.31 eV above r²SCAN's, whose gap is 5.12 eV with the supercell's settings. Unless it is said below, a deep level stays put while those edges move, so its depth changes by that edge's shift.", "With r²SCAN, VASP also relaxed the states that are stable or nearly so in a larger supercell, of 160 atoms whose images lie 12.0 Å apart, and corrected them likewise. That changed their energies by −0.01 eV at +1 and −0.08 eV at −1. The results include those changes, while the structures are the first cell's. Any other charge takes the change of the nearest one that was repeated. Counting from the valence-band top, the first cell alone gave (+1/−1) unsettled at 6.06 eV.", "The level (+1/0) isn't settled: at a charge of 0, the search for a trapped electron found, as its lowest, one that has at most a quarter of its orbital on any one atom, and whose depth this method can't give. Such a carrier can still be a small polaron that one atom shares with its neighbours. By r²SCAN or r²SCAN+rVV10, with the self-interaction taken out, most that we examined had over two thirds of their orbital on seven atoms.", "At a charge of +1, it has 6 O at 2.04 Å, where Al had 6 O at 1.92 Å. At a charge of −1, it has 6 O at 2.02 to 2.13 Å, where Al had 6 O at 1.92 Å.", "Where Hf has a partly filled d or f shell, its levels are less sure, since r²SCAN misplaces such a shell. At a charge of −1 the extra electrons spread widely from each of the search's usual starting structures that settled in PBEsol, whose conduction band lies too low. So three distorted starting structures were relaxed again at a k-point where that band lies 0.50 eV higher. The lowest structure that kept those electrons localised was relaxed in r²SCAN at the usual k-point, and kept them there too.", "These further numbers aren't settled. At a charge of 0 the search for a trapped electron found one that is bound by 0.67 eV, but only 24% of it lies on its leading atom. The distortion that traps the electron costs 1.01 eV, so that its light would peak at 4.58 eV.", "At a charge of −1, but for the move of the conduction-band bottom to HSE06's, electrons are bound hardly more deeply than in the perfect crystal, if at all, and may lie on the host. So that charge isn't counted. Whether a charge more negative than 0 is stable isn't known, since that turns on an energy that this method can't give.", "These numbers aren't settled, and are only for information. The charges that came out stable are +1 and −1. With the Fermi level at the valence-band top, the formation energy came out at 1.91 eV or less at a charge of 0 and 7.83 eV at −1. A bound isn't a run's energy, but that of the next charge with a weakly bound carrier added. Counted from the valence-band top, the runs put the level (+1/−1) at 6.02 eV.", "O₂ is taken as no richer than at 1000 K and 1 bar, and all else is at 0 K. With the Fermi level less than 4.22 eV above the valence-band top its energy is below zero, so it would form until it had pushed the Fermi level back.", "HSE06 often makes so wide a gap too narrow, by a few tenths of an eV or, in the widest, by over 2 eV, so levels may lie further from one edge or both than is given, and one just inside the true gap may be missed. The edges' error also passes into the formation energies of charged states, and of those with a shallow or localised carrier.", "The chemical potentials rest on energies at 0 K in r²SCAN, by our DFT code, of the elements, the host and any competing phases, each relaxed within its symmetry and searched for lower magnetic states in small cells. Those phases were picked from lists of known and predicted crystals by earlier calculations and learned potentials' estimates, so one may have been missed. Unmeasured cells that seem to be only the host with a little of the guest weren't counted.", "The potentials depend on a compound of which our lists have no measured structure. If it isn't really so stable, the defect would usually cost less."], "on HSE06": ["Our DFT code then relaxed the perfect cell and two of the defect's structures in HSE06, on the same lattice. The perfect cell's atoms moved by up to 0.01 Å, which gained 0.02 eV, and the defect's structures were given the same moves beforehand. The valence-band top and the gap of 6.28 eV are HSE06's by our DFT code for the crystal's own cell, whose atoms were relaxed likewise, but on a k-mesh and with its symmetry kept. That widened the gap by 0.03 eV.", "The study in r²SCAN has these doubts. At a charge of −1, but for the move of the conduction-band bottom to HSE06's, electrons are bound hardly more deeply than in the perfect crystal, if at all, and may lie on the host. So that charge isn't counted. Whether a charge more negative than 0 is stable isn't known, since that turns on an energy that this method can't give. The hybrid started only from its structures, so a level beside a charge of −1 isn't settled here either.", "At each structure's end our DFT code searched for a lower electronic state, with the net spin free. The atoms were held in that search, so it can miss a state that is lower only once they have moved. For the states that count it found none more than 0.03 eV lower.", "With r²SCAN, VASP also relaxed the states that are stable or nearly so in a larger supercell, of 160 atoms whose images lie 12.0 Å apart, and corrected them likewise. That changed their energies by −0.01 eV at +1 and −0.08 eV at −1. HSE06 wasn't run in that cell, and its energies at those charges are given the same changes. Any other charge takes the change of the nearest one that was repeated.", "As the Fermi level rises through the gap, the defect's charge seems to go from +1 to −1. (+1/−1) isn't settled: at a charge of 0, the search for a trapped electron found, as its lowest, one that has at most a quarter of its orbital on any one atom, and whose depth this method can't give. Such a carrier can still be a small polaron that one atom shares with its neighbours. By r²SCAN or r²SCAN+rVV10, with the self-interaction taken out, most that we examined had over two thirds of their orbital on seven atoms. Whatever that state's energy, the charges +1 and −1 cross 6.04 eV above the valence-band top and 0.24 eV below the conduction-band bottom, so the donor level is at least that deep. The charge of −1 may not be stable at all, since the state at a charge of 0 may lie lower.", "Counting from the valence-band top, the study from r²SCAN's energies, in HSE06's gap of 6.25 eV on r²SCAN's structure, has (+1/−1) unsettled at 6.02 eV. Not all of that study's levels are settled.", "At a charge of +1, it has 6 O at 2.05 Å, where Al had 6 O at 1.93 Å. At a charge of −1, it has 6 O at 2.03 to 2.15 Å, where Al had 6 O at 1.93 Å.", "The defect's own relaxation in HSE06 gained 0.01 eV at +1 and 0.02 eV at −1.", "Where Hf has a partly filled d or f shell, its levels are less sure, since its starting structures and spins come from semilocal functionals, and a hybrid too can misplace such a shell. At a charge of −1 the extra electrons spread widely from each of the search's usual starting structures that settled in PBEsol, whose conduction band lies too low. So three distorted starting structures were relaxed again at a k-point where that band lies 0.50 eV higher. The lowest structure that kept those electrons localised was relaxed in r²SCAN at the usual k-point, and kept them there too.", "HSE06 often makes so wide a gap too narrow, by a few tenths of an eV or, in the widest, by over 2 eV, so levels may lie further from one edge or both than is given, and one just inside the true gap may be missed."], "on DD-RSH-CAM": ["Our DFT code then relaxed the perfect cell and two of the defect's structures in DD-RSH-CAM, on the same lattice. The perfect cell's atoms moved by up to 0.02 Å, which gained 0.08 eV, and the defect's structures were given the same moves beforehand. The valence-band top and the gap of 8.08 eV are DD-RSH-CAM's by our DFT code for the crystal's own cell, whose atoms were relaxed likewise, but on a k-mesh and with its symmetry kept. That widened the gap by 0.01 eV. DD-RSH-CAM's share of exact exchange falls from 100% at short range to 29% at long range, which is the inverse of the crystal's electronic permittivity, and is half way between at 0.3 Å.", "The study in r²SCAN has these doubts. At a charge of −1, but for the move of the conduction-band bottom to HSE06's, electrons are bound hardly more deeply than in the perfect crystal, if at all, and may lie on the host. So that charge isn't counted. Whether a charge more negative than 0 is stable isn't known, since that turns on an energy that this method can't give. The hybrid started only from its structures, so a level beside a charge of −1 isn't settled here either.", "At each structure's end our DFT code searched for a lower electronic state, with the net spin free. The atoms were held in that search, so it can miss a state that is lower only once they have moved. For the states that count it found none more than 0.03 eV lower.", "With r²SCAN, VASP also relaxed the states that are stable or nearly so in a larger supercell, of 160 atoms whose images lie 12.0 Å apart, and corrected them likewise. That changed their energies by −0.01 eV at +1 and −0.08 eV at −1. DD-RSH-CAM wasn't run in that cell, and its energies at those charges are given the same changes. Any other charge takes the change of the nearest one that was repeated.", "As the Fermi level rises through the gap, the defect's charge seems to go from +1 to −1. (+1/−1) isn't settled: at a charge of 0, the search for a trapped electron found, as its lowest, one that has at most a quarter of its orbital on any one atom, and whose depth this method can't give. Such a carrier can still be a small polaron that one atom shares with its neighbours. By r²SCAN or r²SCAN+rVV10, with the self-interaction taken out, most that we examined had over two thirds of their orbital on seven atoms. Whatever that state's energy, the charges +1 and −1 cross 7.33 eV above the valence-band top and 0.75 eV below the conduction-band bottom, so the donor level is at least that deep. The charge of −1 may not be stable at all, since the state at a charge of 0 may lie lower.", "Counting from the valence-band top, the study from r²SCAN's energies, in HSE06's gap of 6.3 eV, has (+1/−1) unsettled at 6.02 eV. Not all of that study's levels are settled.", "At a charge of +1, it has 6 O at 2.05 Å, where Al had 6 O at 1.92 Å. At a charge of −1, it has 6 O at 2.02 to 2.15 Å, where Al had 6 O at 1.92 Å.", "The defect's own relaxation in DD-RSH-CAM gained 0.02 eV at +1 and 0.05 eV at −1.", "Where Hf has a partly filled d or f shell, its levels are less sure, since its starting structures and spins come from semilocal functionals, and a hybrid too can misplace such a shell. At a charge of −1 the extra electrons spread widely from each of the search's usual starting structures that settled in PBEsol, whose conduction band lies too low. So three distorted starting structures were relaxed again at a k-point where that band lies 0.50 eV higher. The lowest structure that kept those electrons localised was relaxed in r²SCAN at the usual k-point, and kept them there too.", "In our tests on oxides of Zn, Cd or main-group metals, DD-RSH-CAM's gap was usually wider than the measured one, in nine of them by 0.7 eV on average. So this gap may be too wide, and levels may lie nearer one edge or both than is given."]}, "run_times": ["HSE06 single point, with a search for lower states, in our DFT code (80 atoms): 205 s on 8 vCPUs (AMD EPYC).", "HSE06 relaxation, with a search for lower states, in our DFT code, 3 runs (80 atoms): 130 to 920 s each on 8 vCPUs (AMD EPYC, Intel Xeon).", "HSE06 band edges of the host in our DFT code (80 atoms): 66 s on 16 vCPUs (AMD EPYC).", "HSE06 relaxation of the host's own cell in our DFT code (80 atoms): 94 s on 8 vCPUs (AMD EPYC).", "HSE06 band edges of the host in our DFT code (80 atoms): 434 s on 8 vCPUs (Intel Xeon).", "DD-RSH-CAM single point, with a search for lower states, in our DFT code (80 atoms): 325 s on 8 vCPUs (AMD EPYC).", "DD-RSH-CAM relaxation, with a search for lower states, in our DFT code, 3 runs (80 atoms): 237 to 2,278 s each on 8 vCPUs (AMD EPYC, Intel Xeon).", "DD-RSH-CAM band edges of the host in our DFT code (80 atoms): 80 s on 16 vCPUs (AMD EPYC).", "DD-RSH-CAM relaxation of the host's own cell in our DFT code (80 atoms): 570 s on 8 vCPUs (Intel Xeon).", "DD-RSH-CAM band edges of the host in our DFT code (80 atoms): 540 s on 8 vCPUs (Intel Xeon).", "HSE06 single point of a reference in our DFT code, 2 runs (1 to 2 atoms): 11 to 61 s each on 8 vCPUs (AMD EPYC).", "r²SCAN single point, with a search for lower states, in our DFT code, 3 runs (80 atoms): 41 to 95 s each on 8 vCPUs (AMD EPYC, Intel Xeon).", "r²SCAN single point of a reference in our DFT code, 2 runs (1 to 2 atoms): 3 to 7 s each on 8 vCPUs (AMD EPYC)."]}